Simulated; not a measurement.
{"series": "Knocking O, kicked with any ligands of its own, off bare cubic TaN(100), along the normal, after a modification (4 in the cell, or 5.2 per nm²)", "what_changes": "the modifier, and with it the site", "about": "These values are gathered from the members' own records, and the series may have further members that aren't given here. A pair of members is compared in the methods that have both. The methods disagree on it if two put it in opposite orders, each by more than any stated margin, and it's otherwise too close to tell if one is within that margin. Signs are counted likewise. A percentage is null where the mean size is within the margin. Agreement between methods doesn't show that they're right.", "quantities": [{"quantity": "the least kick that takes it off, in eV", "methods_and_checks": ["Molecular dynamics in r²SCAN in VASP, on few k-points, with each threshold found to within 3%. Where surfaces are compared, each has one site, chosen for its few bonds to the host, and beside a foreign atom if any is. It needn't be the easiest site. A group's atoms all get the same velocity, and the threshold for a recoil of just one of them could be quite different. A sample was searched again in other functionals. Three thresholds in r²SCAN were checked against electron-beam damage. A threshold's largest part is the energy to free an atom, which was checked by 24 elements' cohesive energies, without zero-point or spin–orbit terms. In r²SCAN those are a mean of 0.36 eV (6%) off, and the differences between elements 0.51 eV (25%), of which 94% have the right sign. The three thresholds meet the marks that were set beforehand, and those differences miss theirs, of 20%. Neither check has a surface of this sort, so it's unchecked."], "members": [{"member": "N replaced by O: O from atom 62, with 2 bonds to Ta", "note": "Its own record lists doubts.", "r²SCAN": 8.87}, {"member": "added O: O from atom 66, with 2 bonds to Ta", "note": "Its own record lists doubts.", "r²SCAN": 8.62}]}, {"quantity": "the frozen removal energy, in eV", "methods_and_checks": ["In VASP, on few k-points. The energy to take the kicked atoms far away with every atom frozen, theirs and the slab's, as single points on the r²SCAN structure. The slab and the free atoms are each neutral, and each the lowest that a few starting spins led to. The other methods start from r²SCAN's electronic states, and only rVV10 has long-range dispersion. Nothing relaxes, so it's more than a desorption energy. It can't be measured."], "members": [{"member": "N replaced by O: O from atom 62, with 2 bonds to Ta", "note": "Its own record lists doubts.", "r²SCAN": 8.25, "r²SCAN+rVV10": 8.29, "PBEsol": 8.65, "RPBE": 7.78}, {"member": "added O: O from atom 66, with 2 bonds to Ta", "note": "Its own record lists doubts.", "r²SCAN": 8.06, "r²SCAN+rVV10": 8.12, "PBEsol": 8.55, "RPBE": 7.58}], "agreement": {"margin": 0.1, "all methods": {"on_each_member's_sign": {"agree": 2, "disagree": 0}, "on_each_pair's_order": {"agree": 0, "disagree": 0, "too_close_to_tell": 1}}, "r²SCAN+rVV10 against r²SCAN": {"on_each_member's_sign": {"agree": 2, "disagree": 0}, "on_each_pair's_order": {"agree": 1, "disagree": 0}, "mean_difference": 0.05, "mean_absolute_difference_as_percent_of_the_mean_size": 0.6, "mean_absolute_difference_in_changes_between_members_as_percent_of_their_mean_size": 10.5}, "PBEsol against r²SCAN": {"on_each_member's_sign": {"agree": 2, "disagree": 0}, "on_each_pair's_order": {"agree": 0, "disagree": 0, "too_close_to_tell": 1}, "mean_difference": 0.445, "mean_absolute_difference_as_percent_of_the_mean_size": 5.5, "mean_absolute_difference_in_changes_between_members_as_percent_of_their_mean_size": 47.4}, "RPBE against r²SCAN": {"on_each_member's_sign": {"agree": 2, "disagree": 0}, "on_each_pair's_order": {"agree": 1, "disagree": 0}, "mean_difference": -0.475, "mean_absolute_difference_as_percent_of_the_mean_size": 5.8, "mean_absolute_difference_in_changes_between_members_as_percent_of_their_mean_size": 5.3}}}]}